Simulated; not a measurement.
{"formula": "Sr2AgGa3Al4", "space_group": "P-4m2", "property": "orbital make-up of the electronic states", "method": {"name": "r²SCAN, with Löwdin's projections of the states", "program": "our DFT code", "known_error": "In our tests on 61 crystals, our DFT code and VASP agreed within 0.05 eV on a centre and 1 point on a share nine times in ten, but another choice of orbitals often changes a share by 10 to 60% of itself, and typically moves a centre by 0.1 eV, or by 0.3 for an early metal's d and 0.7 for a metal's p."}, "notes": ["Our DFT code projects the states on free atoms' orbitals, made orthogonal by Löwdin's method, and our own script averages over energy, so counts and shares are approximate.", "A shell's centre is the mean energy of the middle 80% of its filled states, over all its element's atoms, and its marks are the means around their 10% and 90% points. Its count includes its share of the bonds, so a formally empty shell has one too.", "Energies are from the Fermi level, and states are counted down to −12 eV, or −17 for Ga 4s, Ga 4p and Al 3p. A shell may have gaps between its marks, so its centre is a mean and needn't be a level. Weight in a distant band can pull a mark far out, and the centre too.", "Densities of states are of both spins, and are converged to about 5%, except beside narrow peaks and in dips. Those at the Fermi level are averaged over about 0.1 eV, so beside a steep edge they take in its tail.", "The rest of the states lies in shells that aren't named, such as most elements' outer s, or in no orbital, as between the atoms. Most metals' empty p shells aren't projected on, so their neighbours' counts and shares take in part of that weight.", "The empty d shell of Sr is projected on for the shares, and not for the counts.", "The d shell of Sr is wide enough to take in part of the neighbours' states, so its weight at the Fermi level can be too high."], "values": {"filled_shells": {"Ag 4d": {"electrons_per_atom": 9.7, "centre_eV": -5.49, "lower_mark_eV": -6.2, "upper_mark_eV": -4.4}, "Ga 4s": {"electrons_per_atom": 1.1, "centre_eV": -6.79, "lower_mark_eV": -9.1, "upper_mark_eV": -2.7}, "Ga 4p": {"electrons_per_atom": 2.6, "centre_eV": -2.9, "lower_mark_eV": -6.4, "upper_mark_eV": -0.7}, "Al 3p": {"electrons_per_atom": 2.3, "centre_eV": -3.16, "lower_mark_eV": -7.9, "upper_mark_eV": -0.6}}, "states_at_the_fermi_level_per_eV_per_atom": 0.24, "mean_states_per_eV_per_atom_in_ranges_from_the_fermi_level": {"−1.5 to 0 eV": 0.38, "−0.3 to 0 eV": 0.33, "0 to 0.3 eV": 0.22, "0 to 1.5 eV": 0.3}, "shares_at_the_fermi_level_percent": {"Al 3p": 36, "Ga 4p": 25, "Sr 4d": 22, "Ag 4d": 2, "Ga 4s": 2, "the rest": 13}, "states_at_the_fermi_level_per_eV_per_atom_of_its_element": {"Sr 4d": 0.27, "Ag 4d": 0.061, "Ga 4s": 0.013, "Ga 4p": 0.2, "Al 3p": 0.22}}, "structure": {"cell": {"a": 4.36, "c": 11.153}, "sites": [["Sr", "2g", 0, 0.5, 0.2492], ["Ag", "1a", 0, 0, 0], ["Ga", "1b", 0.5, 0.5, 0], ["Ga", "2g", 0, 0.5, 0.6369], ["Al", "1c", 0.5, 0.5, 0.5], ["Al", "1d", 0, 0, 0.5], ["Al", "2g", 0, 0.5, 0.8689]], "relaxed_in": "r²SCAN", "starting_structure": "a calculated one from the Alexandria database"}, "ground_state": {"method": "r²SCAN", "program": "our DFT code", "energy_above_hull_meV_per_atom": 21, "magnetic_order": "none"}, "notes_on_the_results": {"notes": ["Within 1.5 eV of the Fermi level the density of states, per eV and atom and averaged over about 0.1 eV, is highest (0.52) at −0.95 eV. Within 1.5 eV of the Fermi level it is lowest (0.21) at +0.10 eV."]}, "run_times": {"this_property": ["Our DFT code, r²SCAN single point with density of states, 2 runs (10 atoms, 256 k-points, 1,350-point k-mesh for the density of states): 26 to 29 s each on 16 vCPUs (AMD EPYC).", "Of these, the runs added for the analysis of the shells (methods run: r²SCAN) used 7.7 vCPU-minutes.", "Of these, the runs added for the analysis of the Fermi level (methods run: r²SCAN) used 6.9 vCPU-minutes.", "A calculation may also rest on runs that weren't added for it."]}}